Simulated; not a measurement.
{"formula": "NbN", "space_group": "Fm-3m", "property": "a calculation that gave no result", "of": {"calculation": "a core-hole calculation", "settings": {"element": "Nb", "functional": "hse06"}}, "method": {"name": "a core-hole calculation in HSE06, for the crystal as relaxed in r²SCAN", "program": "dft"}, "notes": ["The remaining notes are on the crystal's structure and ground state.", "A real form can lie above another if it is made at high pressure or temperature. DFT can also misrank two forms, as r²SCAN puts rutile above anatase, and hcp Co above bcc."], "caution": "The crystal's structure or ground state is in some doubt; see the notes after the results.", "structure": {"cell": {"a": 4.411}, "sites": [["Nb", "4a", 0, 0, 0], ["N", "4b", 0.5, 0.5, 0.5]], "relaxed_in": "r²SCAN", "starting_structure": "a measured one from the Crystallography Open Database"}, "ground_state": {"method": "r²SCAN", "program": "dft", "energy_above_hull_meV_per_atom": 231, "magnetic_order": "none"}, "notes_on_the_results": {"notes": ["The DFT code gave no binding energy, since with the hole the supercell's moments or occupations changed by more than it allows for a hole.", "The remaining notes are on the crystal's structure and ground state.", "The crystal lies 231 meV per atom above another structure of this formula, one built by analogy with a form of TaN, in space group P-62m.", "Another structure of this formula, one from the Materials Project in space group P-6m2, lies 225 meV per atom below the crystal."]}, "run_times": {"this_calculation": ["HSE06 single point (2 atoms, 1,024 k-points): 14 s on 16 vCPUs (AMD EPYC).", "HSE06 ΔSCF core-level binding energy from a ground state and a spin-polarised core-hole run, with its final state rejected (32 atoms, 4×4×4 k-mesh): 5.1 min on 16 vCPUs (AMD EPYC).", "Together these used 85 vCPU-minutes."]}}